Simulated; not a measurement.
{"formula": "Ta3Nb2In", "space_group": "C2/m", "property": "plasma frequency and Fermi velocity", "method": {"name": "r²SCAN", "program": "The DFT code and BoltzTraP2 26.3.1", "known_error": "In our tests on 28 metals, its plasma frequencies missed the measured ones by 13% in the median and were mostly too high, most of all in the magnets Fe and FeSn, at 1.7 and 2.6 times the measured."}, "notes": ["BoltzTraP2 interpolated the bands from 16072 irreducible k-points. The sums over the Fermi surface are at 300 K, without spin–orbit coupling. The plasma frequency is Drude's, unscreened. All electrons are taken to have one mean free path λ, which isn't calculated. Correlations that make electrons heavier are left out."], "structure": {"cell": {"a": 13.679, "b": 4.764, "c": 9.31, "beta": 132.69}, "sites": [["Ta", "4i", 0.0831, 0, 0.214], ["Ta", "4i", 0.2423, 0, 0.1092], ["Ta", "4i", 0.4145, 0, 0.0367], ["Nb", "4i", 0.0904, 0, 0.7136], ["Nb", "4i", 0.2543, 0, 0.6436], ["In", "4i", 0.4109, 0, 0.5396]], "relaxed_in": "r²SCAN", "starting_structure": "a calculated one from the Alexandria database"}, "values": {"plasma_frequency_eV": 2.42, "rms_fermi_velocity_1e5_m_per_s": 2.23, "resistivity_times_mean_free_path_1e-16_ohm_m2": 20.5, "lowest_plasma_frequency_eV": 2.37, "highest_plasma_frequency_eV": 2.49, "resistivity_times_mean_free_path_along_best_axis_1e-16_ohm_m2": 19.2, "resistivity_times_mean_free_path_along_worst_axis_1e-16_ohm_m2": 21.5}, "ground_state": {"method": "r²SCAN", "program": "dft", "energy_above_hull_meV_per_atom": 62, "magnetic_order": "none"}, "notes_on_the_results": {"notes": ["The plasma frequency is 2.49 eV at 7° from the normal to the bc plane, 2.38 along b and 2.37 at 7° from c, with a root mean square of 2.42. On their own k-mesh, these sums have 0.83 states per eV and atom at the Fermi level.", "The resistivity times λ is 19.2 × 10⁻¹⁶ Ω m² normal to the bc plane, 21.0 along c and 21.5 along b, with a harmonic mean of 20.5."]}, "run_times": {"this_property": ["r²SCAN single point with band energies, 27 runs (12 atoms, 225 k-points): from 13 s (bands at 320 k-points) to 1.9 min (bands at 1,339 k-points) on 16 vCPUs, summing to 18 min.", "BoltzTraP2, band interpolation and Boltzmann transport, 4 runs (12 atoms, 9 bands): from 3 s (104 irreducible k-points) to 16 s (1,840 irreducible k-points) on 4 vCPUs (Intel Xeon), summing to 27 s.", "BoltzTraP2, band interpolation and Boltzmann transport, 2 runs (12 atoms, 9 bands): 87 s (5,539 irreducible k-points) and 17 min (16,072 irreducible k-points) on 32 vCPUs (Intel Xeon).", "Together these used 15 vCPU-hours."]}}